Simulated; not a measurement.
{"formula": "SbP2O7", "space_group": "Pna2_1", "property": "Bader charges", "method": {"name": "r²SCAN, with Bader's analysis of the density", "program": "our DFT code", "known_error": "In our tests on over 100 crystals, our DFT code's and VASP's mean charges of an element differed by 0.01 e in the median, and by about 0.3 e at most, in perchlorates, where our DFT code's match a calculation with all the electrons."}, "notes": ["Sites are numbered by element in the order of the structure's list, and are given only where an element's atoms differ by 0.05 e or more.", "A Bader charge is not an oxidation state: in a salt it's usually smaller, and in an alloy it also counts how the atoms share the space.", "Our own script averages the atoms' charges, and gives any maximum of the density on a bond between two like atoms of a non-metal or metalloid to those atoms.", "The values leave out spin–orbit coupling.", "The remaining notes are on the crystal's structure and ground state.", "The gap in r²SCAN is typically 20 to 30% too narrow, by our tests."], "structure": {"cell": {"a": 8.029, "b": 16.246, "c": 8.063}, "sites": [["Sb", "4a", 0.0167, 0.1317, 0], ["Sb", "4a", 0.018, 0.3786, 0.4718], ["P", "4a", 0.0729, 0.5706, 0.3545], ["P", "4a", 0.1078, 0.8121, 0.0995], ["P", "4a", 0.1117, 0.3266, 0.0913], ["P", "4a", 0.1235, 0.0951, 0.3736], ["O", "4a", 0.0069, 0.3271, 0.252], ["O", "4a", 0.0249, 0.0214, 0.3322], ["O", "4a", 0.0332, 0.427, 0.6943], ["O", "4a", 0.0514, 0.1422, 0.5355], ["O", "4a", 0.0588, 0.4091, -0.0032], ["O", "4a", 0.0596, 0.2562, 0.98], ["O", "4a", 0.0771, 0.7196, 0.0742], ["O", "4a", 0.1208, 0.4799, 0.3857], ["O", "4a", 0.1345, 0.8332, 0.2773], ["O", "4a", 0.1384, 0.1593, 0.2373], ["O", "4a", 0.1997, 0.5715, 0.9409], ["O", "4a", 0.2057, 0.834, 0.6277], ["O", "4a", 0.2182, 0.6267, 0.3592], ["O", "4a", 0.245, 0.3357, 0.4876]], "relaxed_in": "r²SCAN", "starting_structure": "a calculated one from the Materials Project"}, "values": {"mean_charges_e": {"Sb": 2.75, "P": 3.89, "O": -1.51}, "charges_of_unlike_sites_e": {"Sb1": 2.2, "Sb2": 3.3, "P1": 3.89, "P2": 3.92, "P3": 3.9, "P4": 3.86, "O1": -1.46, "O2": -1.53, "O3": -1.47, "O4": -1.61, "O5": -1.6, "O6": -1.49, "O7": -1.49, "O8": -1.47, "O9": -1.51, "O10": -1.51, "O11": -1.46, "O12": -1.5, "O13": -1.51, "O14": -1.48}, "mean_basin_volumes_Å3": {"Sb": 13.2, "P": 2.8, "O": 15.9}}, "ground_state": {"method": "r²SCAN", "program": "our DFT code", "energy_above_hull_meV_per_atom": 0, "magnetic_order": "none"}, "run_times": {"this_property": ["Our DFT code, r²SCAN single point with Bader charges (80 atoms, 48 k-points): 1.7 min on 16 vCPUs (AMD EPYC)."]}}